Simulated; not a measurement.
{"formula": "HfO2", "space_group": "Pca2_1", "property": "a dopant's or impurity's charge states, levels and formation energy", "of": {"defect": "interstitial Si"}, "series": ["Guests between the atoms in HfO2 (Pca2_1)", "Si between the atoms in different crystals"], "results": {"r²SCAN": {"method": {"name": "r²SCAN supercell at one k-point, searched from several starting structures in PBEsol, corrected for its size, and set against HSE06's band edges, with the energies of the states that are stable or nearly so from a larger supercell of 192 atoms", "program": "VASP 6.6.1 for the supercells and the alignment of the band edges, and our DFT code for the host's permittivities, gap in HSE06 and competing phases, with our own scripts for the search, the relaxations and the size correction", "known_error": "As it's run here, against 10 measured levels of interstitials (all in Si or Ge), this method was 0.08 eV off on average, or 7% of the gap (18% at worst), where guessing mid-gap is 27% off. Any that it didn't find in the gap (2) count as at its edge. That passed our mark. The tests of the method as it's run here weren't blind: the calculation, and our rules for which values count, were refined after results on those cases had been seen, though nothing was fitted to them. Formation energies were checked only for 8 interstitial 3d metals in Si, and were 0.43 eV (16%) from measured ones on average, and mostly too low.", "formation_energies": "They are VASP's, all raised by 0.10 eV, which is our DFT code's difference from it on single points at a charge of +4, each with its own elements. That is because VASP's PAW files here are lighter."}, "values": {"host_band_gap_in_HSE06_eV": 6.08, "stable_charges": [4, 2, 0, -2, -4], "further_charges_may_be_stable": true, "transition_levels": [{"charges": "+4/+2", "above_valence_band_eV": 3.76, "below_conduction_band_eV": 2.33}, {"charges": "+2/0", "above_valence_band_eV": 4.48, "below_conduction_band_eV": 1.61}, {"charges": "0/-2", "above_valence_band_eV": 4.83, "below_conduction_band_eV": 1.26}, {"charges": "-2/-4", "above_valence_band_eV": 5.04, "below_conduction_band_eV": 1.04}], "formation_energy_with_fermi_level_at_valence_band_top_eV": {"+4": -9.6, "+3": -5.02, "+2": -2.09, "+1": 2.46, "0": 6.87, "-1": 12.05, "-2": 16.52, "-3": 21.89, "-4": 26.59}, "formation_energy_with_fermi_level_in_mid_gap_eV": 2.57, "growth_for_these_energies": {"favours_the_defect": "most", "chemical_potentials_from_elements_at_0_K_eV": {"Si": 0.0}, "in_equilibrium_with": ["elemental Si"]}, "capture_of_a_carrier": {"charge_before": 0, "captures": "hole", "zero_phonon_line_eV": 4.41, "relaxation_energy_eV": 1.7, "mean_phonon_energy_meV": null, "huang_rhys_factor": null, "classical_barrier_to_nonradiative_capture_eV": null, "emission_peak_if_radiative_eV": 2.71, "emission_width_at_300_K_eV": null}}, "bader_charges": {"method": "Bader's partition of r²SCAN's density in our DFT code, on VASP's structures and spins, in units of e. They are usually much smaller than formal charges.", "by_the_cell's_charge": {"+4": {"guest": 3.32, "nearest_neighbours": [{"element": "O", "count": 6, "mean_charge": -1.49}]}, "+2": {"guest": 2.08, "nearest_neighbours": [{"element": "O", "count": 3, "mean_charge": -1.53}]}, "0": {"guest": 0.93, "nearest_neighbours": [{"element": "O", "count": 2, "mean_charge": -1.54}]}, "−2": {"guest": -0.18, "nearest_neighbours": [{"element": "O", "count": 1, "mean_charge": -1.5, "in_the_perfect_crystal": -1.36}]}, "−4": {"guest": -1.15, "nearest_neighbours": [{"element": "Hf", "count": 5, "mean_charge": 2.43, "in_the_perfect_crystal": 2.74}, {"element": "O", "count": 7, "mean_charge": -1.36}]}}}, "second_code": {"method": "Our DFT code repeated the stable states in r²SCAN as single points on VASP's structures and spins, with its own PAW files and its own energies of the elements. It then searched each for a lower electronic state, with the spin free and the atoms held. The structures, the band edges, any change in a larger supercell and any hydrogen-like estimate are taken from the first calculation, so those aren't checked.", "levels_above_valence_band": {"(+4/+2)": {"VASP_eV": 3.76, "dft_eV": 3.75, "difference_as_percent_of_the_gap": 0.0}, "(+2/0)": {"VASP_eV": 4.48, "dft_eV": 4.43, "difference_as_percent_of_the_gap": -0.7}, "(0/−2)": {"VASP_eV": 4.83, "dft_eV": 4.9, "difference_as_percent_of_the_gap": 1.2}, "(−2/−4)": {"VASP_eV": 5.04, "dft_eV": 5.04, "difference_as_percent_of_the_gap": 0.1}}, "formation_energy_from_the_elements_in_mid_gap": {"VASP_eV": 2.46, "dft_eV": 2.57, "difference_as_percent": 4.3}, "search_by_charge": {"+4": "It found no state more than 0.05 eV lower.", "+2": "It found no state more than 0.05 eV lower.", "0": "It found no state more than 0.05 eV lower.", "−2": "It found no state more than 0.05 eV lower.", "−4": "It found no state more than 0.05 eV lower."}}, "g0w0": {"method": "Our DFT code ran G₀W₀ from r²SCAN, without spin–orbit coupling, on the host's own cell, with a k-mesh of 3×3×3, and on the defect's closed shells, with the supercell's 96 sites and one k-point. A closed shell's quasiparticle gives the level with the atoms held, and our own code corrects that for the cell's size, taking its charge as a point. VASP's energy of the relaxation that follows is added where an electron leaves, and subtracted where one arrives. A level that takes several electrons at once is the mean of its steps. These levels weren't converged in the cell's size or checked against measurements, and a d or f level can depend strongly on the functional from which G₀W₀ starts.", "host's_gap_eV": 6.45, "levels": {"(0/−2)": {"r²SCAN's_level_as_percent_of_HSE06's_gap": 79, "G₀W₀'s_level_above_its_valence_band_eV": 5.06, "as_percent_of_its_gap": 78, "steps": [{"from_charge": 0, "to_charge": -1, "G₀W₀'s_level_with_the_atoms_held_eV": 6.09, "r²SCAN's_relaxation_energy_eV": 0.55, "change_in_a_larger_supercell_eV": -0.04}, {"from_charge": -2, "to_charge": -1, "G₀W₀'s_level_with_the_atoms_held_eV": 3.46, "r²SCAN's_relaxation_energy_eV": 1.27, "change_in_a_larger_supercell_eV": -0.11}]}, "(−2/−4)": {"r²SCAN's_level_as_percent_of_HSE06's_gap": 83, "G₀W₀'s_level_above_its_valence_band_eV": 5.38, "as_percent_of_its_gap": 83, "steps": [{"from_charge": -2, "to_charge": -3, "G₀W₀'s_level_with_the_atoms_held_eV": 6.63, "r²SCAN's_relaxation_energy_eV": 0.68, "change_in_a_larger_supercell_eV": -0.09}, {"from_charge": -4, "to_charge": -3, "G₀W₀'s_level_with_the_atoms_held_eV": 4.03, "r²SCAN's_relaxation_energy_eV": 0.93, "change_in_a_larger_supercell_eV": -0.06}]}}}}, "HSE06": {"method": {"name": "HSE06 supercell at one k-point, with the atoms relaxed from where r²SCAN left them after a search in PBEsol, and corrected for its size, with r²SCAN's changes of energy in a larger supercell of 192 atoms", "program": "Our DFT code, after the semilocal runs in VASP 6.6.1, with our own scripts for the search, the relaxations and the size correction", "known_error": "As it's run here, against 9 measured levels of interstitials (all in Si or Ge), this method was 0.13 eV off on average, or 12% of the gap (28% at worst), where guessing mid-gap is 26% off. Any that it didn't find in the gap (2) count as at its edge. That missed our pass mark, since it lacked over a fifth of the levels. It gave no value for 1 more. The tests of the method as it's run here weren't blind: the calculation, and our rules for which values count, were refined after results on those cases had been seen, though nothing was fitted to them."}, "values": {"host_band_gap_eV": 6.09, "stable_charges": [4, 2, 0, -2, -4], "transition_levels": [{"charges": "+4/+2", "above_valence_band_eV": 3.87, "below_conduction_band_eV": 2.22}, {"charges": "+2/0", "above_valence_band_eV": 4.51, "below_conduction_band_eV": 1.58}, {"charges": "0/-2", "above_valence_band_eV": 5.01, "below_conduction_band_eV": 1.09}, {"charges": "-2/-4", "above_valence_band_eV": 5.18, "below_conduction_band_eV": 0.91}]}}, "DD-RSH-CAM": {"method": {"name": "DD-RSH-CAM supercell at one k-point, with the atoms relaxed from where r²SCAN left them after a search in PBEsol, and corrected for its size, with r²SCAN's changes of energy in a larger supercell of 192 atoms", "program": "Our DFT code, after the semilocal runs in VASP 6.6.1, with our own scripts for the search, the relaxations and the size correction", "known_error": "As it's run here, against 9 measured levels of interstitials (all in Si or Ge), this method was 0.23 eV off on average, or 20% of the gap (54% at worst), and mostly too high, where guessing mid-gap is 26% off. Any that it didn't find in the gap (2) count as at its edge. That missed our pass mark, since it lacked over a fifth of the levels. It gave no value for 1 more. The tests of the method as it's run here weren't blind: the calculation, and our rules for which values count, were refined after results on those cases had been seen, though nothing was fitted to them."}, "values": {"host_band_gap_eV": 7.12, "stable_charges": [4, 2, 0, -2, -4], "further_charges_may_be_stable": true, "transition_levels": [{"charges": "+4/+2", "above_valence_band_eV": 4.64, "below_conduction_band_eV": 2.48}, {"charges": "+2/0", "above_valence_band_eV": 5.3, "below_conduction_band_eV": 1.82}, {"charges": "0/-2", "above_valence_band_eV": 5.67, "below_conduction_band_eV": 1.46}, {"charges": "-2/-4", "above_valence_band_eV": 5.86, "below_conduction_band_eV": 1.26}]}}}, "formation_energy_from_the_elements_in_mid_gap": {"about": "The guest comes from its element at 0 K, and any atom that it replaces returns to its own, so no compound limits their chemical potentials. The Fermi level is in the middle of HSE06's gap, and each method has its own lowest charge there. The elements have r²SCAN's structures and magnetic orders in each method, but for weak moments and moves worth under 0.05 eV, and any change that r²SCAN found in a larger supercell is added in each. Unless it's noted otherwise, the r²SCAN and rev-vdW-DF2 values are VASP's, shifted by our DFT code's difference from it on single points in r²SCAN. The HSE06 value comes from the same code and supercells as its levels, with no dispersion forces. The rev-vdW-DF2 value comes from single points in VASP on r²SCAN's structures and spins, at each charge within 0.5 eV of the lowest in r²SCAN. HSE06's and rev-vdW-DF2's formation energies haven't been checked against measurements.", "r²SCAN": {"program": "VASP, shifted towards our DFT code", "charge": 4, "energy_eV": 2.57}, "HSE06": {"program": "our DFT code", "charge": 4, "energy_eV": 2.19, "by_charge_with_fermi_level_at_valence_band_top_eV": {"+4": -10.0, "+2": -2.25, "0": 6.77, "−2": 16.79, "−4": 27.14}}, "rev-vdW-DF2": {"program": "VASP, shifted towards our DFT code", "charge": 4, "energy_eV": 3.16}, "agreement": {"on_the_sign": "they agree", "spread_eV": 0.97, "spread_as_percent_of_the_mean_size": 37}}, "explaining_quantities": {"about": "These are for the first supercell, and the charges that came out stable, except those whose energy is only an estimate. Each functional relaxes from the last one's structure, and stops once it's predicted to gain under 8 meV more (16 in r²SCAN, after its first step), so distances may be a few hundredths of an Å off its own minimum, or still the last one's. One k-point can split bonds that should be equal, by as much as 6% for a soft centre in a narrow gap, and so a splitting of that size doesn't show a real distortion. A guest's move off its site may be false too. Orbitals are Kohn–Sham ones at the supercell's one k-point, which misses the band edges, and count from that functional's own valence-band top with no correction for the cell's charge, so they aren't transition levels. The nearest atoms needn't all be bonded.", "host_band_edges_on_r²SCAN's_structure_with_the_mean_potentials_aligned": {"r²SCAN": {"valence_band_top_eV": 0.0, "conduction_band_bottom_eV": 4.9}, "HSE06": {"valence_band_top_eV": -0.73, "conduction_band_bottom_eV": 5.36}}, "host_static_permittivity_in_r²SCAN_principal_values": [19.2, 22.0, 23.7], "r²SCAN": {"moments_and_shares": "within VASP's atomic spheres", "by_charge": {"+4": {"nearest_atoms_Å": {"O": [1.77, 1.78, 1.78, 1.79, 1.8, 1.81]}, "largest_move_of_a_host_atom_Å": 1.0, "the_cell's_moment_μB": 0, "highest_filled_orbital": {"eV": -0.04, "percent_on_the_guest": 0}, "lowest_empty_orbital": {"eV": 4.88, "percent_on_the_guest": 1}}, "+2": {"nearest_atoms_Å": {"O": [1.66, 1.68, 1.7, 2.38]}, "largest_move_of_a_host_atom_Å": 1.47, "the_cell's_moment_μB": 0, "highest_filled_orbital": {"eV": 1.81, "percent_on_the_guest": 26}, "lowest_empty_orbital": {"eV": 4.51, "percent_on_the_guest": 0}}, "0": {"nearest_atoms_Å": {"O": [1.73, 1.74, 2.15], "Hf": [2.54]}, "largest_move_of_a_host_atom_Å": 0.43, "the_cell's_moment_μB": 0, "highest_filled_orbital": {"eV": 2.61, "percent_on_the_guest": 21}, "lowest_empty_orbital": {"eV": 4.64, "percent_on_the_guest": 5}}, "-2": {"nearest_atoms_Å": {"O": [1.77, 2.46], "Hf": [2.46, 2.51]}, "largest_move_of_a_host_atom_Å": 1.01, "the_cell's_moment_μB": 0, "highest_filled_orbital": {"eV": 2.83, "percent_on_the_guest": 23}, "lowest_empty_orbital": {"eV": 4.86, "percent_on_the_guest": 0}}, "-4": {"nearest_atoms_Å": {"Hf": [2.45, 2.49, 2.52, 2.69, 2.75], "O": [2.65, 2.69, 2.75, 2.78, 2.8, 2.96, 2.97]}, "largest_move_of_a_host_atom_Å": 1.95, "the_cell's_moment_μB": 0, "highest_filled_orbital": {"eV": 3.01, "percent_on_the_guest": 23}, "lowest_empty_orbital": {"eV": 4.83, "percent_on_the_guest": 0}}}}, "HSE06": {"moments_and_shares": "Hirshfeld's and Voronoi's, in our DFT code", "by_charge": {"+4": {"nearest_atoms_Å": {"O": [1.76, 1.77, 1.77, 1.78, 1.79, 1.8]}, "largest_move_of_a_host_atom_Å": 1.0, "the_cell's_moment_μB": 0, "highest_filled_orbital": {"eV": -0.05, "percent_on_the_guest": 0}, "lowest_empty_orbital": {"eV": 6.04, "percent_on_the_guest": 1}}, "+2": {"nearest_atoms_Å": {"O": [1.66, 1.68, 1.7, 2.38]}, "largest_move_of_a_host_atom_Å": 1.45, "the_cell's_moment_μB": 0, "highest_filled_orbital": {"eV": 2.02, "percent_on_the_guest": 37}, "lowest_empty_orbital": {"eV": 5.65, "percent_on_the_guest": 2}}, "0": {"nearest_atoms_Å": {"O": [1.71, 1.73, 2.17], "Hf": [2.54]}, "largest_move_of_a_host_atom_Å": 0.44, "the_cell's_moment_μB": 0, "highest_filled_orbital": {"eV": 3.13, "percent_on_the_guest": 30}, "lowest_empty_orbital": {"eV": 5.83, "percent_on_the_guest": 13}}, "-2": {"nearest_atoms_Å": {"O": [1.76, 2.44], "Hf": [2.44, 2.52]}, "largest_move_of_a_host_atom_Å": 1.0, "the_cell's_moment_μB": 0, "highest_filled_orbital": {"eV": 3.3, "percent_on_the_guest": 36}, "lowest_empty_orbital": {"eV": 6.02, "percent_on_the_guest": 4}}, "-4": {"nearest_atoms_Å": {"Hf": [2.45, 2.49, 2.52, 2.68, 2.74], "O": [2.66, 2.69, 2.76, 2.76, 2.8, 2.95, 2.95]}, "largest_move_of_a_host_atom_Å": 1.96, "the_cell's_moment_μB": 0, "highest_filled_orbital": {"eV": 3.5, "percent_on_the_guest": 37}, "lowest_empty_orbital": {"eV": 5.96, "percent_on_the_guest": 4}}}}, "DD-RSH-CAM": {"moments_and_shares": "Hirshfeld's and Voronoi's, in our DFT code", "by_charge": {"+4": {"nearest_atoms_Å": {"O": [1.75, 1.76, 1.76, 1.77, 1.78, 1.79]}, "largest_move_of_a_host_atom_Å": 0.99, "the_cell's_moment_μB": 0, "highest_filled_orbital": {"eV": -0.07, "percent_on_the_guest": 0}, "lowest_empty_orbital": {"eV": 7.08, "percent_on_the_guest": 1}}, "+2": {"nearest_atoms_Å": {"O": [1.65, 1.66, 1.68, 2.39]}, "largest_move_of_a_host_atom_Å": 1.42, "the_cell's_moment_μB": 0, "highest_filled_orbital": {"eV": 2.24, "percent_on_the_guest": 39}, "lowest_empty_orbital": {"eV": 6.69, "percent_on_the_guest": 2}}, "0": {"nearest_atoms_Å": {"O": [1.69, 1.71, 2.17], "Hf": [2.55]}, "largest_move_of_a_host_atom_Å": 0.45, "the_cell's_moment_μB": 0, "highest_filled_orbital": {"eV": 3.5, "percent_on_the_guest": 31}, "lowest_empty_orbital": {"eV": 6.85, "percent_on_the_guest": 13}}, "-2": {"nearest_atoms_Å": {"O": [1.75, 2.46], "Hf": [2.45, 2.51]}, "largest_move_of_a_host_atom_Å": 0.99, "the_cell's_moment_μB": 0, "highest_filled_orbital": {"eV": 3.64, "percent_on_the_guest": 37}, "lowest_empty_orbital": {"eV": 7.02, "percent_on_the_guest": 4}}, "-4": {"nearest_atoms_Å": {"Hf": [2.46, 2.5, 2.52, 2.7, 2.75], "O": [2.66, 2.69, 2.75, 2.77, 2.81, 2.96, 2.97]}, "largest_move_of_a_host_atom_Å": 1.96, "the_cell's_moment_μB": 0, "highest_filled_orbital": {"eV": 3.83, "percent_on_the_guest": 38}, "lowest_empty_orbital": {"eV": 6.97, "percent_on_the_guest": 4}}}}}, "structure": {"host": {"relaxed_in": "r²SCAN", "relaxed_by": "our DFT code", "cell": {"a": 5.246, "b": 5.03, "c": 5.059}, "sites": [["Hf", "4a", 0.0325, 0.2329, 0], ["O", "4a", 0.1329, 0.4299, 0.3604], ["O", "4a", 0.2322, 0.9611, 0.75]], "starting_structure": "a calculated one from the Materials Project"}, "defect_in_r²SCAN": {"supercell_vectors_Å": [[10.492, 0.0, 0.0], [5.246, -10.06, 0.0], [5.246, 0.0, -10.118]], "the_16_nearest_atoms_from_the_guest_by_charge_Å": {"+4": [["O", -1.29, 0.83, -0.88], ["O", -1.25, -0.96, 0.81], ["O", 0.23, -1.13, -1.35], ["O", 1.17, 1.14, -0.73], ["O", 1.12, -1.1, 0.9], ["O", -0.04, 1.24, 1.31], ["Hf", 2.72, -0.13, 0.02], ["Hf", -0.68, 2.7, -0.16], ["Hf", -0.62, -2.72, -0.18], ["Hf", -0.96, 0.05, 2.73], ["Hf", -1.02, -0.24, -2.81], ["O", -2.24, -1.56, -1.43], ["Hf", -3.16, -0.18, -0.11], ["O", -2.65, 0.87, 1.72], ["O", 2.75, 0.93, 1.78], ["O", -0.05, 1.45, -3.41]], "+2": [["O", -1.04, -1.17, -0.55], ["O", -0.54, 0.96, 1.26], ["O", -0.32, 1.17, -1.19], ["O", 0.41, -1.27, 1.97], ["Hf", 2.32, -0.69, 0.32], ["Hf", -1.87, 2.18, 0.1], ["Hf", -1.46, -0.25, -2.5], ["O", 2.4, 0.84, 1.56], ["O", 1.77, -2.34, -0.57], ["O", 2.67, 0.76, -1.13], ["Hf", -1.39, -0.33, 2.71], ["O", -2.81, 0.7, -1.15], ["O", 0.37, -1.28, -3.06], ["Hf", 1.3, 2.06, -2.38], ["O", -3.04, 0.72, 1.4], ["Hf", -1.76, -3.0, 0.11]], "0": [["O", -0.99, 0.93, -1.06], ["O", 0.81, -0.97, -1.19], ["O", 1.17, -1.31, 1.24], ["Hf", -0.03, 2.54, 0.08], ["O", 1.82, 1.65, -0.74], ["Hf", 2.62, -0.13, 0.06], ["Hf", -0.54, -0.23, 2.56], ["Hf", -0.21, -2.63, 0.11], ["O", -1.72, -1.58, -1.33], ["Hf", -2.73, -0.32, 0.06], ["O", 0.32, 1.66, 2.18], ["Hf", -0.53, -0.24, -2.77], ["O", -1.67, -1.86, 1.4], ["O", -2.25, 0.74, 1.82], ["O", 3.02, 0.77, 1.88], ["O", 0.48, 1.42, -3.33]], "-2": [["O", 0.26, 1.25, -1.21], ["O", -0.57, -1.87, 1.49], ["Hf", -2.38, -0.11, 0.61], ["Hf", 0.62, -0.49, -2.38], ["Hf", 1.04, 2.31, 0.37], ["O", -0.27, -2.31, -1.42], ["Hf", 0.56, -0.38, 2.69], ["O", -1.31, 0.51, 2.41], ["Hf", 0.94, -2.64, 0.17], ["O", 2.25, -1.33, -1.14], ["O", 2.2, -1.41, 1.49], ["O", -2.58, 1.48, -0.51], ["O", 1.48, 1.4, 2.3], ["O", 2.79, 1.32, -0.39], ["O", -1.12, 0.55, -3.14], ["O", -3.17, -1.35, -0.96]], "-4": [["Hf", -2.4, -0.1, 0.48], ["Hf", 0.88, 2.33, 0.2], ["Hf", 0.55, -0.39, -2.43], ["O", 0.93, 1.7, -1.8], ["O", -0.39, -2.24, -1.44], ["Hf", 0.37, -0.46, 2.63], ["O", -1.44, 0.49, 2.29], ["Hf", 0.8, -2.63, 0.17], ["O", 2.16, -1.29, -1.18], ["O", -0.58, -2.17, 1.67], ["O", 1.3, 1.35, 2.28], ["O", 2.13, -1.47, 1.46], ["O", 2.8, 1.4, -0.21], ["O", -2.76, 1.45, -0.66], ["O", -1.18, 0.61, -3.18], ["Hf", 3.51, -0.46, 0.19]]}}}, "notes": {"on all the methods": ["Charges from +4 to −4 were calculated, in a supercell of 96 atoms whose images lie 10.5 Å apart. There, at one mean-value k-point, away from Γ, VASP relaxed 182 defect structures with PBEsol, and then, with r²SCAN, the best at each charge that the defect held. A relaxation stops, often at its first step in the second functional, once it is predicted to gain under 4 meV more in the first or 8 meV in the second (16 after its first step), and that gain is counted. One that runs out of steps may have up to 50 meV left. The size correction (after Kumagai and Oba) uses a static permittivity of 19 to 24 by axis. Of the structures in PBEsol, 108 began from random places, at charges of +4, +3, +2, +1, 0, −1, −2, −3 and −4, and one of these came to no usable end. Where PBEsol left other forms near the best there, the lowest few were relaxed in r²SCAN too. Last, 20 in PBEsol began from the best structure of a nearby charge. That stage, with its finds carried to nearby charges, lowered the first supercell's own state by 0.48 eV at +2 and 0.36 eV at +1.", "Only its likeliest places and some random ones were calculated, so a lower one may have been missed.", "A guest that takes a host atom's site, and leaves that atom between the others, can count as this defect too, but the search often misses such forms. The values aren't compared with those of the two as separate defects, which may cost less.", "Only the nearest neighbours are listed, so longer bonds may be left out.", "Every value leaves out spin–orbit coupling, which in r²SCAN narrows the host's gap by 0.05 eV (1%).", "The host was relaxed with its symmetry kept. On a coarser k-mesh that both codes took, VASP's gap with the supercell's PAW files differs from our DFT code's in HSE06 by −0.092 eV (−1.5%), and in DD-RSH-CAM by −0.169 eV (−2.4%). The conduction-band bottom is set by our DFT code's gap, so depths below it from VASP's cells would change by as much against VASP's own.", "DD-RSH-CAM's share of exact exchange comes from the electronic permittivity in r²SCAN, and wasn't made self-consistent. Fitted to the screening in the random-phase approximation on r²SCAN's bands, its inverse range is 1.53 Å⁻¹.", "The search can still miss a lower structure. In 91 settled defects of a random sample, twelve further random starting structures at each charge that they held lowered the least energy at some Fermi level by over 0.1 eV in 11, in r²SCAN's first supercell. The median of those falls was 0.4 eV (17% of the gap), and the largest 1.9 eV. Counting unstable charges too, 27 of 424 states fell by over 0.1 eV. This record's values include no such further random structures.", "At a charge of +2 and +1, the stage with random starts replaced the search's earlier state, for a gain of under 0.5 eV. That earlier state didn't go on to any larger supercell or hybrid, where it could be the lower. ", "To scale any error here, 0.1 eV is 1.6% of this crystal's gap in HSE06. The tests and other runs of ours that the methods' notes cite mostly used earlier builds of the programs."], "on r²SCAN": ["Aligned by the mean electrostatic potential, HSE06's valence-band top lies 0.73 eV below r²SCAN's, and its conduction-band bottom 0.46 eV above r²SCAN's, whose gap is 4.90 eV with the supercell's settings. Unless it is said below, a deep level stays put while those edges move, so its depth changes by that edge's shift.", "With r²SCAN, VASP also relaxed the states that are stable or nearly so in a larger supercell, of 192 atoms whose images lie 14.3 Å apart, and corrected them likewise. That changed their energies by +0.72 eV at +4, +0.58 eV at +3, +0.19 eV at +2, +0.06 eV at +1, −0.07 eV at 0, −0.10 eV at −1, −0.22 eV at −2, −0.30 eV at −3 and −0.36 eV at −4. The results include those changes, while the structures and the relaxation that follows a capture are the first cell's. Any other charge takes the change of the nearest one that was repeated. Counting from the valence-band top, the first cell alone gave (+4/+2) at 4.02 eV; (+2/0) at 4.60 eV; (0/−2) at 4.90 eV; (−2/−4) at 5.11 eV. A still larger cell might move (+4/+2), (+2/0) and the formation energy by up to as much again, either way.", "The level (+4/+2) takes more than one electron at once (negative U), and there the charge +3 lies 0.83 eV higher. The level (+2/0) takes more than one electron at once, but there the charge +1 lies 0.07 eV higher, so near that a negative U isn't shown. The level (0/−2) takes more than one electron at once (negative U), and there the charge −1 lies 0.36 eV higher. The level (−2/−4) takes more than one electron at once (negative U), and there the charge −3 lies 0.34 eV higher.", "At a charge of +2, it has 3 O at 1.66 to 1.70 Å, and one Hf atom has moved 1.5 Å away from it. At a charge of +4, it has 6 O at 1.77 to 1.81 Å, and one O atom has moved 1.0 Å towards it. At a charge of 0, it has 2 O at 1.73 Å. At a charge of −2, it has 1 O at 1.77 Å, and 2 O atoms have moved 0.8 to 1.0 Å away from it. At a charge of −4, it has 5 Hf at 2.45 to 2.75 Å and 7 O at 2.65 to 2.97 Å, and one O atom has moved 1.9 Å away from it.", "At a charge of 0 the defect can capture a hole from the valence-band top, which frees 4.41 eV. The atoms then rearrange, by 24.7 amu^½ Å in mass-weighted distance, and give 1.70 eV to phonons, so the emission peaks at 2.71 eV. Of that relaxation, 0.38 eV is the correction for the cell's size, mostly for the ions' polarisation beyond it. The motion and its forces are only those within the cell. An atom moves by 1.5 Å or more, even to the nearest copy of the final structure. Any error in HSE06's gap passes into these energies. So this capture's relaxation probably includes a step from one well to another, which one pair of parabolas doesn't describe, and no phonon energy, Huang–Rhys factor, barrier or width is given. This capture is at the level (+1/0), 4.41 eV above the valence-band top and 1.67 eV below the conduction-band bottom. That isn't among the levels above, since the state at a charge of +1 misses being stable by 0.07 eV where it comes nearest. In that state, with one unpaired electron and 64% of the atoms' spin on two Hf, it has 3 O at 1.68 to 1.72 Å, and one Hf atom has moved 1.5 Å away from it. The hole is taken from its band's edge, though by this method it first traps itself in this crystal, by 0.57 eV, which would lower the zero-phonon line by as much. In our tests of an earlier version of this method in GaN, emission peaks were 0.15 to 0.9 eV too low, or 4 to 26% of its gap.", "With the Fermi level less than 2.40 eV above the valence-band top its energy is below zero, so it would form until it had pushed the Fermi level back.", "The size correction reaches 1.6 eV in the first supercell, so the energy at a charge of +4 is less sure. HSE06 often makes so wide a gap too narrow, by a few tenths of an eV or, in the widest, by over 2 eV, so levels may lie further from one edge or both than is given, and one just inside the true gap may be missed. The edges' error also passes into the formation energies of charged states, and of those with a shallow or localised carrier.", "The chemical potentials rest on energies at 0 K in r²SCAN, by our DFT code, of the elements, the host and any competing phases, each relaxed within its symmetry and searched for lower magnetic states in small cells. Those phases were picked from lists of known and predicted crystals by earlier calculations and learned potentials' estimates, so one may have been missed. Unmeasured cells that seem to be only the host with a little of the guest weren't counted."], "on HSE06": ["Our DFT code then relaxed the perfect cell and ten of the defect's structures in HSE06, on the same lattice. The perfect cell's atoms moved by up to 0.01 Å, which gained 0.01 eV, and the defect's structures were given the same moves beforehand. The valence-band top and the gap of 6.09 eV are HSE06's by our DFT code for the crystal's own cell, whose atoms were relaxed likewise, but on a k-mesh and with its symmetry kept. That widened the gap by 0.01 eV.", "At each structure's end our DFT code searched for a lower electronic state, with the net spin free. The atoms were held in that search, so it can miss a state that is lower only once they have moved. For the states that count it found none more than 0.03 eV lower.", "With r²SCAN, VASP also relaxed the states that are stable or nearly so in a larger supercell, of 192 atoms whose images lie 14.3 Å apart, and corrected them likewise. That changed their energies by +0.72 eV at +4, +0.58 eV at +3, +0.19 eV at +2, +0.06 eV at +1, −0.07 eV at 0, −0.10 eV at −1, −0.22 eV at −2, −0.30 eV at −3 and −0.36 eV at −4. HSE06 wasn't run in that cell, and its energies at those charges are given the same changes. A still larger cell might move a level by up to as much again, either way. Any other charge takes the change of the nearest one that was repeated.", "As the Fermi level rises through the gap, the defect's charge goes from +4 to +2, then 0, then −2, then −4. (+4/+2) lies 3.87 eV above the valence-band top and 2.22 eV below the conduction-band bottom. It takes more than one electron at once (negative U), and there the charge +3 lies 0.82 eV higher. (+2/0) lies 4.51 eV above the valence-band top and 1.58 eV below the conduction-band bottom. It takes more than one electron at once (negative U), and there the charge +1 lies 0.12 eV higher. (0/−2) lies 5.01 eV above the valence-band top and 1.09 eV below the conduction-band bottom. It takes more than one electron at once (negative U), and there the charge −1 lies 0.37 eV higher. (−2/−4) lies 5.18 eV above the valence-band top and 0.91 eV below the conduction-band bottom. It takes more than one electron at once (negative U), and there the charge −3 lies 0.40 eV higher.", "Counting from the valence-band top, the study from r²SCAN's energies, in HSE06's gap of 6.08 eV on r²SCAN's structure, has (+4/+2) at 3.76 eV; (+2/0) at 4.48 eV; (0/−2) at 4.82 eV; (−2/−4) at 5.04 eV.", "At a charge of +2, it has 3 O at 1.66 to 1.70 Å, and one Hf atom has moved 1.4 Å away from it. At a charge of +4, it has 6 O at 1.76 to 1.80 Å, and one O atom has moved 1.0 Å towards it. At a charge of 0, it has 2 O at 1.72 Å. At a charge of −2, it has 1 O at 1.76 Å, and 2 O atoms have moved 0.8 to 1.0 Å away from it. At a charge of −4, it has 5 Hf at 2.45 to 2.74 Å and 7 O at 2.66 to 2.95 Å, and one O atom has moved 2.0 Å away from it.", "The defect's own relaxation in HSE06 gained 0.03 eV at +4, 0.03 eV at +3, 0.03 eV at +2, 0.03 eV at +1, 0.03 eV at 0, 0.02 eV at −1, 0.02 eV at −2, 0.02 eV at −3 and 0.02 eV at −4.", "The following capture's numbers are only for information, and aren't settled, since one of its two states isn't counted as stable. At a charge of 0 the defect can capture a hole from the valence-band top, which frees 4.39 eV. The atoms then rearrange, by 24.8 amu^½ Å in mass-weighted distance, and give 1.64 eV to phonons, so the emission peaks at 2.75 eV. Of that relaxation, 0.38 eV is the correction for the cell's size, mostly for the ions' polarisation beyond it. The motion and its forces are only those within the cell. An atom moves by 1.5 Å or more, even to the nearest copy of the final structure. Any error in HSE06's gap passes into these energies. So this capture's relaxation probably includes a step from one well to another, which one pair of parabolas doesn't describe, and no phonon energy, Huang–Rhys factor, barrier or width is given. This capture is at the level (+1/0), 4.39 eV above the valence-band top and 1.70 eV below the conduction-band bottom. That isn't among the levels above, since the state at a charge of +1 misses being stable by 0.12 eV where it comes nearest. In that state, with one unpaired electron and 52% of the atoms' spin on two Hf, it has 3 O at 1.67 to 1.71 Å, and one Hf atom has moved 1.5 Å away from it.", "HSE06 often makes so wide a gap too narrow, by a few tenths of an eV or, in the widest, by over 2 eV, so levels may lie further from one edge or both than is given, and one just inside the true gap may be missed.", "At a charge of −4 it has pushed one O so far that it may have taken that atom's site, and left that atom as the interstitial. The two may then cost less apart."], "on DD-RSH-CAM": ["Our DFT code then relaxed the perfect cell and ten of the defect's structures in DD-RSH-CAM, on the same lattice. The perfect cell's atoms moved by up to 0.01 Å, which gained 0.03 eV, and the defect's structures were given the same moves beforehand. The valence-band top and the gap of 7.12 eV are DD-RSH-CAM's by our DFT code for the crystal's own cell, whose atoms were relaxed likewise, but on a k-mesh and with its symmetry kept. That widened the gap by 0.03 eV. DD-RSH-CAM's share of exact exchange falls from 100% at short range to 21% at long range, which is the inverse of the crystal's electronic permittivity, and is half way between at 0.3 Å. Where a band edge is made of d levels whose shell isn't full, DD-RSH-CAM's gap can be far too wide: by 1 to 3 eV in the monoxides from MnO to NiO (Liu et al., 2020, J. Phys.: Condens. Matter 32, 015502). In our tests it is 0.7 eV too wide in TiO₂, whose shell is empty, and in LiCoO₂, whose cobalt has no moment, it is 6.5 eV where HSE06 gives 4.2.", "At each structure's end our DFT code searched for a lower electronic state, with the net spin free. The atoms were held in that search, so it can miss a state that is lower only once they have moved. For the states that count it found none more than 0.03 eV lower.", "With r²SCAN, VASP also relaxed the states that are stable or nearly so in a larger supercell, of 192 atoms whose images lie 14.3 Å apart, and corrected them likewise. That changed their energies by +0.72 eV at +4, +0.58 eV at +3, +0.19 eV at +2, +0.06 eV at +1, −0.07 eV at 0, −0.10 eV at −1, −0.22 eV at −2, −0.30 eV at −3 and −0.36 eV at −4. DD-RSH-CAM wasn't run in that cell, and its energies at those charges are given the same changes. A still larger cell might move a level by up to as much again, either way. Any other charge takes the change of the nearest one that was repeated.", "As the Fermi level rises through the gap, the defect's charge goes from +4 to +2, then 0, then −2, then −4. (+4/+2) lies 4.64 eV above the valence-band top and 2.48 eV below the conduction-band bottom. It takes more than one electron at once (negative U), and there the charge +3 lies 0.77 eV higher. (+2/0) lies 5.30 eV above the valence-band top and 1.82 eV below the conduction-band bottom. It takes more than one electron at once, but there the charge +1 lies 0.06 eV higher, so near that a negative U isn't shown. (0/−2) lies 5.67 eV above the valence-band top and 1.46 eV below the conduction-band bottom. It takes more than one electron at once (negative U), and there the charge −1 lies 0.44 eV higher. (−2/−4) lies 5.86 eV above the valence-band top and 1.26 eV below the conduction-band bottom. It takes more than one electron at once (negative U), and there the charge −3 lies 0.42 eV higher.", "Counting from the valence-band top, the study from r²SCAN's energies, in HSE06's gap of 6.1 eV, has (+4/+2) at 3.76 eV; (+2/0) at 4.48 eV; (0/−2) at 4.82 eV; (−2/−4) at 5.04 eV. That puts (+4/+2) 2.33 eV, (+2/0) 1.61 eV, (0/−2) 1.26 eV and (−2/−4) 1.04 eV below HSE06's conduction-band bottom.", "At a charge of +2, it has 3 O at 1.65 to 1.68 Å, and one Hf atom has moved 1.4 Å away from it. At a charge of +4, it has 6 O at 1.75 to 1.79 Å, and one O atom has moved 1.0 Å towards it. At a charge of 0, it has 2 O at 1.70 Å. At a charge of −2, it has 1 O at 1.75 Å, and 2 O atoms have moved 0.8 to 1.0 Å away from it. At a charge of −4, it has 5 Hf at 2.46 to 2.75 Å and 7 O at 2.66 to 2.97 Å, and one O atom has moved 2.0 Å away from it.", "The defect's own relaxation in DD-RSH-CAM gained 0.05 eV at +4, 0.06 eV at +3, 0.03 eV at +2, 0.04 eV at +1, 0.05 eV at 0, 0.04 eV at −1, 0.02 eV at −2, 0.02 eV at −3 and 0.02 eV at −4.", "The following capture's numbers are only for information, and aren't settled, since one of its two states isn't counted as stable. At a charge of −2 the defect can capture a hole from the valence-band top, which frees 5.23 eV. Of that relaxation, 0.33 eV is the correction for the cell's size, mostly for the ions' polarisation beyond it. The motion and its forces are only those within the cell. Any error in DD-RSH-CAM's gap passes into these energies. So this capture's relaxation probably includes a step from one well to another, which one pair of parabolas doesn't describe, and no phonon energy, Huang–Rhys factor, barrier or width is given. This capture is at the level (−1/−2), 5.23 eV above the valence-band top and 1.90 eV below the conduction-band bottom. That isn't among the levels above, since the state at a charge of −1 misses being stable by 0.44 eV where it comes nearest. In that state, with one unpaired electron and 68% of the atoms' spin on one Si, three Hf and one O, it has 2 O at 1.72 to 1.83 Å.", "At a charge of −4 it has pushed one O so far that it may have taken that atom's site, and left that atom as the interstitial. The two may then cost less apart."]}, "run_times": ["HSE06 single point, with a search for lower states, in our DFT code, 2 runs (96 to 97 atoms): 877 to 883 s each on 8 vCPUs (AMD EPYC).", "HSE06 relaxation, with a search for lower states, in our DFT code, 12 runs (96 to 97 atoms): 593 to 5,894 s each on 8 vCPUs (AMD EPYC, Intel Xeon).", "HSE06 band edges of the host in our DFT code (12 atoms): 23 s on 16 vCPUs (AMD EPYC).", "HSE06 relaxation of the host's own cell in our DFT code (12 atoms): 108 s on 8 vCPUs (Intel Xeon).", "HSE06 band edges of the host in our DFT code (12 atoms): 85 s on 8 vCPUs (Intel Xeon).", "DD-RSH-CAM single point, with a search for lower states, in our DFT code, 2 runs (96 to 97 atoms): 1,168 to 1,710 s each on 8 vCPUs (AMD EPYC).", "DD-RSH-CAM relaxation, with a search for lower states, in our DFT code, 11 runs (96 to 97 atoms): 1,048 to 12,188 s each on 8 vCPUs (AMD EPYC, Intel Xeon).", "DD-RSH-CAM band edges of the host in our DFT code (12 atoms): 36 s on 16 vCPUs (AMD EPYC).", "DD-RSH-CAM relaxation of the host's own cell in our DFT code (12 atoms): 129 s on 8 vCPUs (AMD EPYC).", "DD-RSH-CAM band edges of the host in our DFT code (12 atoms): 186 s on 8 vCPUs (Intel Xeon).", "HSE06 single point of a reference in our DFT code (2 atoms): 11 s on 8 vCPUs (AMD EPYC).", "r²SCAN single point, with a search for lower states, in our DFT code, 6 runs (96 to 97 atoms): 97 to 494 s each on 8 vCPUs (AMD EPYC, Intel Xeon).", "r²SCAN single point of a reference in our DFT code (2 atoms): 3 s on 8 vCPUs (AMD EPYC).", "G₀W₀ of the host in our DFT code (12 atoms): 14 s on 16 vCPUs (AMD EPYC).", "G₀W₀ of a doped supercell in our DFT code, 3 runs (97 atoms): 155 to 178 s each on 16 vCPUs (AMD EPYC, Intel Xeon)."]}